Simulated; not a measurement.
{"formula": "Na3MnTi2S6", "space_group": "P-1", "property": "band gap", "method": {"name": "HSE06, without phonons or spin–orbit coupling", "program": "dft", "known_error": "In our tests on 44 magnetic insulators of 3d metals, HSE06 missed the measured gap, mostly an edge of absorption, by 0.7 eV on average, and was usually too wide."}, "notes": ["Whether the gap is direct is judged in the zone of the magnetic cell, which is twice as large as the crystal's primitive cell and folds its bands.", "HSE06 can hold up moments and open a false gap in a compound that is really a metal, as many with one d electron or a mixed valence are.", "The remaining notes are on the crystal's structure and ground state.", "r²SCAN can choose the wrong magnetic order, or give one to a crystal that really has none."], "values": {"band_gap_eV": 1.26, "gap_type": "indirect", "least_direct_gap_eV": 1.31}, "structure": {"cell": {"a": 6.281, "b": 6.283, "c": 6.872, "alpha": 81.47, "beta": 72.14, "gamma": 60.44}, "sites": [["Na", "1a", 0, 0, 0], ["Na", "2i", 0.3467, 0.3224, 0.9976], ["Mn", "1f", 0.5, 0, 0.5], ["Ti", "2i", 0.1559, 0.6538, 0.4996], ["S", "2i", 0.0814, 0.345, 0.7214], ["S", "2i", 0.2237, 0.0031, 0.2943], ["S", "2i", 0.4335, 0.6557, 0.706]], "relaxed_in": "r²SCAN", "starting_structure": "a calculated one from the Alexandria database"}, "ground_state": {"method": "r²SCAN", "program": "dft", "energy_above_hull_meV_per_atom": 0, "band_gap_eV": 0.45, "magnetic_order": "antiferromagnetic"}, "notes_on_the_results": {"notes": ["The remaining notes are on the crystal's structure and ground state.", "The crystal's relaxation began in space group C2/m with 12 atoms in the primitive cell, and didn't keep that symmetry."]}, "run_times": {"this_property": ["HSE06 single point with band energies (24 atoms, 18 k-points, bands at 11 k-points, spin-polarised): 53 s on 16 vCPUs (AMD EPYC)."]}}